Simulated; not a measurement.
{"formula": "BaGa2As2O7", "space_group": "R32", "property": "infrared spectrum", "method": {"name": "r²SCAN, from the harmonic vibrations at Γ and the Born charges", "program": "dft", "known_error": "In our tests of r²SCAN on 200 measured infrared and Raman lines of 41 crystals, half of the frequencies were within 1.6% and nine in ten within 7%, soft ones worst, but no intensity was compared with a measurement."}, "notes": ["By symmetry, the optical modes are 5A1, seen in Raman spectra alone; 6A2, seen in infrared spectra alone; and 11E, seen in both Raman and infrared spectra.", "Only a few kinds of bond are examined in naming a mode's motion, so it may also stretch others.", "The lines are at their harmonic, transverse frequencies. Stability away from Γ wasn't calculated. Intensities are areas, averaged over directions and for a mole of the formula as it's written. A relative one has the largest as 100, and is null where symmetry forbids the line. Brackets give the direction of the field that is absorbed. Only the main shares of the kinetic energy are given.", "The remaining notes are on the crystal's structure and ground state.", "The gap in r²SCAN is typically 20 to 30% too narrow, by our tests."], "values": {"infrared_active_lines": 17, "strongest_line_cm-1": 637, "its_intensity_km_per_mol": 2170, "total_intensity_km_per_mol": 6704, "highest_polar_longitudinal_frequency_cm-1": 989, "lines": [{"frequency_cm-1": 44, "symmetry": "E (⊥ c)", "relative_intensity": 1, "raman_active": true, "kinetic_energy": "O 43%, As 32%, Ga 25%"}, {"frequency_cm-1": 67, "symmetry": "E (⊥ c)", "relative_intensity": 3, "raman_active": true, "kinetic_energy": "O 72%, As 24%"}, {"frequency_cm-1": 88, "symmetry": "E (⊥ c)", "relative_intensity": 8, "raman_active": true, "kinetic_energy": "Ba 71%"}, {"frequency_cm-1": 110, "symmetry": "A2 (∥ c)", "relative_intensity": 5, "raman_active": false, "kinetic_energy": "Ba 57%, O 31%"}, {"frequency_cm-1": 130, "symmetry": "A1", "relative_intensity": null, "raman_active": true, "kinetic_energy": "As 60%, O 39%"}, {"frequency_cm-1": 158, "symmetry": "A2 (∥ c)", "relative_intensity": 0, "raman_active": false, "kinetic_energy": "Ga 52%, O 25%"}, {"frequency_cm-1": 188, "symmetry": "E (⊥ c)", "relative_intensity": 3, "raman_active": true, "kinetic_energy": "O 56%, Ga 25%, As 19%"}, {"frequency_cm-1": 201, "symmetry": "E (⊥ c)", "relative_intensity": 5, "raman_active": true, "kinetic_energy": "O 52%, Ga 26%, As 21%"}, {"frequency_cm-1": 222, "symmetry": "A2 (∥ c)", "relative_intensity": 0, "raman_active": false, "kinetic_energy": "O 60%, As 28%"}, {"frequency_cm-1": 224, "symmetry": "A1", "relative_intensity": null, "raman_active": true, "kinetic_energy": "O 81%, As 18%"}, {"frequency_cm-1": 289, "symmetry": "E (⊥ c)", "relative_intensity": 12, "raman_active": true, "kinetic_energy": "O 56%, Ga 29%, As 15%"}, {"frequency_cm-1": 293, "symmetry": "E (⊥ c)", "relative_intensity": 25, "raman_active": true, "kinetic_energy": "O 59%, Ga 27%"}, {"frequency_cm-1": 316, "symmetry": "A1", "relative_intensity": null, "raman_active": true, "kinetic_energy": "Ga 87%"}, {"frequency_cm-1": 517, "symmetry": "E (⊥ c)", "relative_intensity": 9, "raman_active": true, "kinetic_energy": "O 75%"}, {"frequency_cm-1": 528, "symmetry": "E (⊥ c)", "relative_intensity": 31, "raman_active": true, "kinetic_energy": "O 76%"}, {"frequency_cm-1": 555, "symmetry": "A2 (∥ c)", "relative_intensity": 40, "raman_active": false, "kinetic_energy": "O 78%, As 16%"}, {"frequency_cm-1": 621, "symmetry": "A1", "relative_intensity": null, "raman_active": true, "kinetic_energy": "O 78%"}, {"frequency_cm-1": 637, "symmetry": "E (⊥ c)", "relative_intensity": 100, "raman_active": true, "kinetic_energy": "O 90%", "motion": "stretches As–O and Ga–O"}, {"frequency_cm-1": 638, "symmetry": "E (⊥ c)", "relative_intensity": 42, "raman_active": true, "kinetic_energy": "O 90%", "motion": "stretches As–O and Ga–O"}, {"frequency_cm-1": 786, "symmetry": "A2 (∥ c)", "relative_intensity": 2, "raman_active": false, "kinetic_energy": "O 94%", "motion": "stretches As–O and Ga–O"}, {"frequency_cm-1": 794, "symmetry": "A1", "relative_intensity": null, "raman_active": true, "kinetic_energy": "O 93%", "motion": "stretches As–O"}, {"frequency_cm-1": 962, "symmetry": "A2 (∥ c)", "relative_intensity": 24, "raman_active": false, "kinetic_energy": "O 93%", "motion": "stretches Ga–O"}]}, "structure": {"cell": {"a": 5.357, "c": 25.048}, "sites": [["Ba", "3a", 0, 0, 0], ["Ga", "6c", 0, 0, 0.4296], ["As", "6c", 0, 0, 0.2302], ["O", "3b", 0, 0, 0.5], ["O", "18f", 0.019, 0.5953, 0.9336]], "relaxed_in": "r²SCAN", "starting_structure": "a calculated one, made by putting other elements into a structure from the Materials Project or the Crystallography Open Database and relaxing it with the learned potential PET-OMat"}, "ground_state": {"method": "r²SCAN", "program": "dft", "energy_above_hull_meV_per_atom": 0, "magnetic_order": "none"}, "notes_on_the_results": {"notes": ["The Born charges, as means over directions and each element's atoms, are 2.72 for Ba, 2.83 for Ga, 2.35 for As and −1.87 for O. A line's dipole needn't follow from the mean Born charges, since their principal values run from 1.56 to 2.75 for As and from −3.03 to −0.99 for O."]}, "run_times": {"this_property": ["r²SCAN DFPT Γ-point phonons, permittivity and Born charges with their ground state (12 atoms, 49 k-points, further k-points of its own for the field's response): 27 s on 16 vCPUs (AMD EPYC)."]}}